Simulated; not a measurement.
{"material": "amorphous SiO₂/largely crystalline HfO₂ with an oxide layer of 50% Rb and 50% Tb", "family": "dipole layers between amorphous silica and largely crystalline hafnia", "design": {"dopant": "Rb", "codopant": "Tb", "share": 50}, "added_cations_1e14_per_cm2": {"Rb": 3.63, "Tb": 3.63}, "method": "Learned potentials made this structure. NEP89 quenched the two films, and PET-MAD relaxed them, and then, with every mass set to 25 u, melted the middle of the stack at 5000 K, held it at 3200 K for 4.5 ps, cooled it to 1400 K in 9 ps and then to 100 K, and relaxed it. r²SCAN in our DFT code at 500 eV (PAW, Γ point, dipole correction) then relaxed it for up to 12 steps, towards 0.12 eV/Å. Atoms tagged 0 stayed where the potentials put them, and those tagged 2 moved as one body. The undoped stacks' and crystalline oxides' values were calculated beforehand in our DFT code, with the same PAW files. A threshold shift is the vacuum step of a blank, which is the same stack with a layer of HfO₂, less this stack's. The learned potential is poor for open 4f shells, so it melted Y in place of Tb, and only the DFT relaxation tells the two apart. There Tb is trivalent, with its 4f electrons held in the core, so their levels are left out of the gap.", "check_against_measurements": "This method missed its check: for six elements, differences between mean shifts were 0.32 V off, where 0.25 was allowed and predicting no change gives 0.44. That supports a large change's direction, and not its size. The other quantities are unchecked. No measured shift was compared for Rb. No measured shift was compared for Tb.", "limits": "There is no silicon channel, gate metal or fixed charge, and the layer was put at the interface by hand. The potentials have no explicit long-range electrostatics. PET-MAD's energies favour large dipoles more than r²SCAN's do, so it probably exaggerates differences between layers. The slab's free faces can set its gap. The melt's height is fixed by an assumed volume for each oxide, which the added thickness mostly repeats.", "note": "This is one small glass. Its step scatters from glass to glass by 0.6 to 1.2 V, depending on the layer, so only the mean of many is a prediction. A state's shares are as our DFT code divides it among the atoms, and another division would give other shares.", "caution": "Some of these results are doubtful; see the notes after them.", "zero_of_the_shifts": "The blank only adds HfO₂ to HfO₂, which should shift nothing, yet its vacuum step lies 0.26 ± 0.05 V from that of the stack with no layer, for an unknown cause. So the zero of these shifts is unsure by about that much, and those from the blank were mostly more negative than the measured ones.", "threshold_shift_of_all_cells_V": {"mean": -1.155, "standard_error": 0.095, "cells": 125, "mean_from_the_stack_with_no_layer": -0.887}, "r2SCAN": {"vacuum_step_hafnia_less_silica_eV": -2.048, "slab_gap_eV": 3.816, "highest_filled_state_shares": {"Si": 0.03, "O": 0.95, "Hf": 0.01, "Tb": 0.01, "Rb": 0.0}, "lowest_empty_state_shares": {"Si": 0.0, "O": 0.39, "Hf": 0.61, "Tb": 0.0, "Rb": 0.0}, "threshold_shift_V": 0.026, "largest_force_left_eV_per_angstrom": 0.115, "dopants": {"Rb": {"effective_coordination_number": 6.14, "oxygen_bond_angstrom": 3.067, "share_of_its_oxygens_on_Si": 0.69, "share_of_its_oxygens_on_Hf": 0.38}, "Tb": {"effective_coordination_number": 5.76, "oxygen_bond_angstrom": 2.293, "share_of_its_oxygens_on_Si": 0.61, "share_of_its_oxygens_on_Hf": 0.39}}, "Si_O_Si_bridges": 42, "oxygens_on_one_Si": 12, "O_O_bonds": 0}, "structure_from_the_learned_potentials": {"cell_angstrom": [10.5, 10.5, 30.0], "elements": "Si O Si O Si O Si Si O O O Si O Si O O O Si O O O O Si O Si O O O O Si O O O O O O Si Si Si Si Si O O O O O Si O O O O O O O O O Si O O O Si Si O O O Si O Si O O Si Si O O Hf Hf O O Hf O Hf O O O O Hf Hf O Hf O Hf O O Hf O O O O O Hf O Hf O O O O Hf O O O O Hf O O Hf O O Hf Hf O O Hf O Hf Hf O Hf O O O Hf O O O Hf O O O O O O Hf Hf O O Tb Rb Tb O Tb O O O Rb Tb Rb O O O Rb", "tags": "0101000011111101111111011001100100101110100001111000001000010100110100101212211221211221122211122111212111112212111122111222121212212212221212221111111111111111", "positions_angstrom": [[3.743, 9.258, 7.589], [2.483, 4.075, 9.904], [0.996, 9.025, 6.748], [2.092, 0.196, 10.055], [5.669, 6.847, 7.755], [3.729, 0.395, 7.803], [1.188, 6.043, 6.428], [9.689, 3.949, 6.197], [0.055, 4.652, 10.278], [4.323, 1.237, 20.955], [3.087, 7.74, 13.187], [8.782, 1.065, 9.661], [1.556, 8.215, 10.85], [1.439, 4.505, 11.082], [6.398, 7.084, 9.18], [7.238, 5.274, 10.886], [3.538, 2.235, 11.197], [5.851, 6.021, 10.48], [0.976, 3.404, 12.136], [8.854, 10.049, 10.183], [8.208, 5.073, 14.819], [3.508, 0.0, 12.387], [3.985, 4.706, 6.55], [6.613, 9.877, 11.582], [2.581, 0.886, 11.462], [5.349, 4.508, 5.624], [6.988, 3.467, 7.458], [9.311, 1.954, 10.98], [5.707, 9.32, 14.447], [10.188, 5.199, 8.862], [9.614, 4.097, 7.824], [1.928, 5.832, 11.825], [8.946, 6.193, 9.147], [3.477, 3.138, 6.788], [9.674, 2.262, 13.657], [4.702, 2.614, 8.87], [9.369, 5.796, 13.853], [9.887, 8.674, 13.744], [3.951, 3.39, 10.095], [4.295, 1.884, 7.485], [10.434, 2.143, 12.25], [2.595, 9.152, 6.44], [4.532, 5.652, 7.8], [8.241, 4.316, 5.492], [0.747, 9.041, 8.358], [0.189, 5.103, 14.413], [1.866, 7.406, 12.234], [8.193, 7.746, 11.099], [1.12, 1.0, 12.238], [8.18, 1.117, 6.453], [0.695, 7.567, 6.081], [9.844, 1.242, 8.463], [0.072, 10.287, 6.259], [0.232, 5.026, 5.611], [10.465, 9.676, 14.825], [2.716, 5.594, 6.024], [6.854, 4.629, 6.306], [5.634, 1.477, 6.673], [7.288, 1.22, 8.864], [8.915, 9.534, 12.784], [9.772, 1.103, 6.811], [8.072, 9.307, 11.388], [5.046, 8.304, 7.253], [3.22, 8.6, 8.982], [4.91, 4.646, 10.455], [8.539, 6.224, 10.804], [6.85, 6.189, 6.816], [1.82, 9.16, 9.594], [0.929, 5.877, 8.039], [10.278, 2.436, 6.013], [5.989, 9.397, 16.016], [7.044, 1.832, 7.368], [7.575, 3.661, 18.442], [3.002, 3.036, 22.496], [0.14, 4.953, 19.076], [1.753, 6.528, 24.082], [5.856, 4.782, 24.506], [9.318, 8.34, 20.841], [3.161, 10.2, 20.293], [0.606, 4.779, 24.509], [1.753, 3.03, 24.082], [7.153, 1.32, 19.52], [8.251, 3.03, 22.496], [4.354, 9.897, 18.836], [9.267, 5.77, 12.227], [9.665, 8.278, 22.978], [7.003, 3.03, 24.083], [9.237, 6.572, 18.937], [0.288, 1.14, 19.1], [0.608, 8.279, 24.502], [4.415, 8.282, 22.978], [5.53, 10.032, 22.693], [0.369, 1.229, 17.169], [5.795, 4.776, 18.534], [1.285, 6.817, 19.431], [0.608, 1.281, 24.505], [8.25, 6.533, 22.496], [9.392, 1.224, 20.876], [2.009, 4.422, 19.734], [5.218, 8.106, 18.77], [3.049, 4.784, 24.454], [7.868, 6.594, 20.376], [0.279, 6.527, 22.693], [10.234, 4.97, 17.158], [1.31, 9.712, 19.571], [6.858, 4.867, 20.43], [7.981, 10.185, 20.378], [9.259, 10.108, 18.817], [0.281, 3.031, 22.692], [2.999, 10.03, 22.494], [5.789, 3.859, 16.724], [9.666, 4.778, 22.979], [4.216, 6.309, 18.741], [5.767, 0.435, 16.574], [6.516, 2.093, 17.453], [9.068, 7.371, 14.434], [8.3, 1.284, 24.454], [1.752, 10.029, 24.079], [10.459, 8.31, 19.096], [10.008, 3.008, 19.21], [4.245, 4.794, 20.928], [9.666, 1.281, 22.978], [5.857, 1.28, 24.508], [7.001, 6.531, 24.081], [3.445, 2.985, 20.308], [3.05, 8.28, 24.453], [2.993, 6.273, 20.354], [3.05, 1.282, 24.447], [6.794, 8.48, 20.12], [8.297, 4.782, 24.451], [4.415, 4.782, 22.979], [9.418, 4.875, 20.823], [8.301, 8.281, 24.454], [8.25, 10.032, 22.497], [8.225, 3.105, 20.258], [5.529, 3.031, 22.694], [3.0, 6.531, 22.496], [5.858, 8.283, 24.505], [7.525, 8.912, 16.42], [0.277, 10.03, 22.692], [6.789, 6.603, 18.32], [4.418, 1.28, 22.977], [7.004, 10.031, 24.083], [5.529, 6.533, 22.691], [5.03, 8.323, 16.801], [9.649, 3.446, 15.575], [6.936, 1.508, 13.295], [9.281, 10.334, 16.469], [5.29, 6.942, 11.628], [8.542, 6.794, 16.731], [4.825, 3.009, 18.918], [10.166, 8.225, 17.154], [3.904, 8.161, 20.697], [2.495, 0.272, 14.982], [4.895, 8.881, 12.508], [1.867, 6.894, 15.744], [0.526, 7.781, 13.06], [8.142, 1.836, 16.338], [2.113, 1.555, 19.774], [5.494, 5.46, 14.046]]}, "structure_after_r2SCAN": {"cell_angstrom": [10.5, 10.5, 30.0], "elements": "Si O Si O Si O Si Si O O O Si O Si O O O Si O O O O Si O Si O O O O Si O O O O O O Si Si Si Si Si O O O O O Si O O O O O O O O O Si O O O Si Si O O O Si O Si O O Si Si O O Hf Hf O O Hf O Hf O O O O Hf Hf O Hf O Hf O O Hf O O O O O Hf O Hf O O O O Hf O O O O Hf O O Hf O O Hf Hf O O Hf O Hf Hf O Hf O O O Hf O O O Hf O O O O O O Hf Hf O O Tb Rb Tb O Tb O O O Rb Tb Rb O O O Rb", "tags": "0101000011111101111111011001100100101110100001111000001000010100110100101212211221211221122211122111212111112212111122111222121212212212221212221111111111111111", "positions_angstrom": [[3.743, 9.258, 7.589], [2.426, 4.003, 9.892], [0.996, 9.025, 6.748], [2.039, 0.184, 10.038], [5.669, 6.847, 7.755], [3.729, 0.395, 7.803], [1.188, 6.043, 6.428], [9.689, 3.949, 6.197], [0.024, 4.606, 10.264], [3.665, 1.376, 20.672], [3.074, 7.662, 13.162], [8.771, 1.03, 9.638], [1.562, 8.159, 10.825], [1.387, 4.44, 11.078], [6.398, 7.084, 9.18], [7.201, 5.218, 10.793], [3.496, 2.2, 11.198], [5.815, 5.978, 10.441], [0.896, 3.364, 12.148], [8.864, 9.995, 10.106], [7.927, 5.139, 14.672], [3.394, -0.039, 12.363], [3.985, 4.706, 6.55], [6.602, 9.888, 11.472], [2.494, 0.871, 11.451], [5.349, 4.508, 5.624], [6.988, 3.467, 7.458], [9.248, 1.914, 10.973], [5.557, 9.604, 14.232], [10.188, 5.199, 8.862], [9.614, 4.097, 7.824], [1.913, 5.757, 11.822], [8.946, 6.193, 9.147], [3.477, 3.138, 6.788], [9.545, 2.184, 13.638], [4.702, 2.614, 8.87], [9.18, 5.763, 13.78], [9.864, 8.636, 13.656], [3.905, 3.352, 10.087], [4.295, 1.884, 7.485], [10.347, 2.097, 12.252], [2.595, 9.152, 6.44], [4.532, 5.652, 7.8], [8.241, 4.316, 5.492], [0.747, 9.041, 8.358], [-0.045, 5.019, 14.377], [1.852, 7.342, 12.208], [8.115, 7.718, 11.09], [1.036, 0.967, 12.217], [8.18, 1.117, 6.453], [0.695, 7.567, 6.081], [9.844, 1.242, 8.463], [0.072, 10.287, 6.259], [0.232, 5.026, 5.611], [10.422, 9.62, 14.765], [2.716, 5.594, 6.024], [6.854, 4.629, 6.306], [5.634, 1.477, 6.673], [7.288, 1.22, 8.864], [8.919, 9.529, 12.698], [9.772, 1.103, 6.811], [8.055, 9.292, 11.317], [5.046, 8.304, 7.253], [3.22, 8.6, 8.982], [4.848, 4.606, 10.489], [8.478, 6.207, 10.76], [6.85, 6.189, 6.816], [1.809, 9.141, 9.59], [0.929, 5.877, 8.039], [10.278, 2.436, 6.013], [5.652, 9.51, 15.808], [7.044, 1.832, 7.368], [7.005, 3.843, 18.134], [2.286, 3.203, 22.227], [-0.457, 5.14, 18.918], [1.037, 6.694, 23.813], [5.14, 4.949, 24.237], [8.602, 8.525, 20.58], [2.499, 10.352, 19.998], [-0.11, 4.945, 24.24], [1.038, 3.197, 23.813], [6.547, 1.504, 19.216], [7.535, 3.196, 22.228], [3.475, 9.911, 18.408], [9.204, 5.731, 12.158], [8.949, 8.445, 22.709], [6.287, 3.197, 23.814], [8.617, 6.737, 18.714], [-0.354, 1.328, 18.864], [-0.107, 8.445, 24.234], [3.7, 8.449, 22.709], [4.814, 10.198, 22.424], [-0.228, 1.496, 16.927], [5.19, 4.907, 18.194], [0.646, 7.006, 19.3], [-0.108, 1.447, 24.236], [7.534, 6.7, 22.227], [8.731, 1.383, 20.613], [1.422, 4.61, 19.456], [4.59, 8.258, 18.422], [2.333, 4.95, 24.185], [7.186, 6.754, 20.08], [-0.437, 6.693, 22.424], [9.741, 5.142, 17.011], [0.609, 9.923, 19.431], [6.204, 4.998, 20.131], [7.358, 10.345, 20.076], [8.655, 10.281, 18.51], [-0.435, 3.197, 22.423], [2.284, 10.196, 22.226], [5.193, 3.959, 16.418], [8.95, 4.945, 22.71], [3.582, 6.486, 18.426], [5.318, 0.472, 16.483], [6.041, 2.228, 17.147], [8.967, 7.374, 14.311], [7.584, 1.45, 24.185], [1.036, 10.195, 23.81], [9.83, 8.478, 18.89], [9.387, 3.192, 19.007], [3.599, 4.965, 20.676], [8.95, 1.448, 22.71], [5.142, 1.447, 24.239], [6.286, 6.698, 23.812], [2.82, 3.15, 20.025], [2.334, 8.447, 24.184], [2.4, 6.46, 20.085], [2.334, 1.449, 24.178], [6.13, 8.692, 19.77], [7.581, 4.948, 24.182], [3.7, 4.948, 22.71], [8.728, 5.051, 20.584], [7.585, 8.448, 24.185], [7.534, 10.199, 22.228], [7.569, 3.284, 19.986], [4.813, 3.198, 22.425], [2.284, 6.698, 22.227], [5.142, 8.45, 24.236], [7.142, 8.982, 16.247], [-0.439, 10.196, 22.424], [6.183, 6.73, 18.073], [3.702, 1.447, 22.708], [6.288, 10.198, 23.814], [4.813, 6.699, 22.422], [4.599, 8.422, 16.44], [9.366, 3.404, 15.542], [6.723, 1.739, 12.901], [8.899, 10.408, 16.109], [5.257, 6.898, 11.584], [8.086, 6.83, 16.48], [4.202, 3.196, 18.661], [9.692, 8.336, 16.963], [3.301, 8.34, 20.464], [2.477, 0.179, 15.034], [4.839, 8.894, 12.356], [1.574, 6.887, 15.74], [0.501, 7.711, 13.014], [7.627, 1.93, 16.034], [1.506, 1.732, 19.424], [4.885, 5.312, 13.791]]}, "notes_on_the_results": {"known_limit": "Where our DFT code holds a lanthanide's 4f shell in the core, it uses pslibrary's PAW files with an added f projector. That projector was set by agreement with VASP, so a repeat in VASP isn't wholly independent. "}, "run_times": ["melt and quench of 2 cells with the learned potential PET-MAD, 64 runs (160 atoms): 2,003 to 4,885 s each on 4 vCPUs (AMD EPYC, Intel Xeon).", "r²SCAN relaxation in our DFT code, 125 runs (160 atoms): 117 to 984 s each on 16 vCPUs (AMD EPYC, Intel Xeon).", "HSE06 single point in our DFT code, 4 runs (160 atoms): 508 to 634 s each on 16 vCPUs (AMD EPYC)."]}